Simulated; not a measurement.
{"formula": "Ti9In2Ga", "space_group": "P4/mmm", "property": "a calculation that gave no result", "of": {"calculation": "magnetocrystalline anisotropy", "settings": {"functional": "r2SCAN", "self-consistent": false}}, "method": {"name": "magnetocrystalline anisotropy, for the crystal as relaxed in r²SCAN", "program": "dft"}, "notes": ["The remaining notes are on the crystal's structure and ground state.", "r²SCAN can give a metal moments that are too large, or that the real one lacks, and can choose the wrong order."], "structure": {"cell": {"a": 4.171, "c": 12.457}, "sites": [["Ti", "1a", 0, 0, 0], ["Ti", "2e", 0, 0.5, 0.5], ["Ti", "2g", 0, 0, 0.3267], ["Ti", "4i", 0, 0.5, 0.1573], ["In", "2h", 0.5, 0.5, 0.3291], ["Ga", "1c", 0.5, 0.5, 0]], "relaxed_in": "r²SCAN", "starting_structure": "a calculated one from the Alexandria database"}, "ground_state": {"method": "r²SCAN", "program": "dft", "energy_above_hull_meV_per_atom": 15, "magnetic_order": "ferromagnetic"}, "notes_on_the_results": {"notes": ["The anisotropy is not settled, since the spins' response to spin–orbit coupling could not be solved."]}, "run_times": {"this_calculation": ["r²SCAN single point with force-theorem magnetic anisotropy (12 atoms, 243 k-points, spin-polarised): 40 s on 16 vCPUs (AMD EPYC).", "pymatgen, Ewald sums of magnetic dipoles: 1 s on 4 vCPUs (AMD EPYC).", "r²SCAN single point with force-theorem magnetic anisotropy, stopped by an error (12 atoms, 243 k-points, 1,944-point k-mesh for the non-self-consistent bands, spin-polarised): 1.7 min on 16 vCPUs (AMD EPYC).", "Together these used 38 vCPU-minutes."]}}